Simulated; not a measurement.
{"material": "amorphous Si₆₄B₂₄Ca₁₂ oxynitride with 33% N", "family": "silicate glasses and oxynitrides", "design": {"base": "Si", "second": "B", "second_percent": 24, "third": "Ca", "third_percent": 12, "fourth": null, "fourth_percent": 0, "nitrogen": 33}, "nominal_atomic_percent": {"B": 9.56, "Ca": 4.78, "N": 19.86, "O": 40.31, "Si": 25.49}, "method": "One cell of this glass, which learned potentials quenched from the melt and DFT then relaxed. One cell's values scatter about the glass's. Springs kept the hot anions from pairing. So fast a quench leaves more disorder than a real glass has, and the composition may really crystallise or unmix. VASP then calculated the cells in r²SCAN+rVV10 at one k-point, without spin. A cell counts as relaxed if no force is over 0.15 eV/Å. A learned potential proposes how the ions follow a strain or a field, and directions in which it slides are pinned. That can leave one cell's modulus a fifth too high. The moduli are Voigt's averages, an upper bound. Neighbours are counted within 1.32 times the cation's usual distance to its three nearest anions, and their means are over the cations. The mean bond length averages each kind of bond's median. The formation energy is from the elements' crystals and molecules, whose runs had their own cutoff and k-meshes, with no correction. The electrons' responses are plain r²SCAN's. The spectrum is of independent electrons on a finer mesh, with the empty bands raised by HSE06's shift. Tauc's line is fitted where α is 30,000 to 200,000 per cm, and no gap is given where it ends well below the cells' lowest transitions. The index is at 633 nm, from ε∞ in a finite field, with that spectrum's dispersion.", "check_against_measurements": {"summary": "Against measurements on dense films and bulk glasses of oxides and oxynitrides, this method's mean error, and its root-mean-square error in a change, were: density 1% low and 5% (45 cases); Young's modulus 18% low and 21% (29 cases); index 1% high and 3% (34 cases); dielectric constant κ 3% low and 37% (76 cases); Tauc gap 13% low and 23% (31 cases, and 1 with no value). Over amorphous materials of all sorts, they were 1% high and 2% for 50 bond lengths, and 1% high and 13% for 53 coordination numbers. No formation energy or thermal conductivity was compared.", "properties": {"density": {"bar": "met", "least_change_taken_as_resolved": "12%"}, "Young's modulus": {"bar": "missed, with an error in a change of 21% (23% among films), against a bar of 11% and 64% for predicting no change", "least_change_taken_as_resolved": "26%"}, "refractive index": {"bar": "missed, with an error in a change of 4.1% among films, against a bar of 3.5% and 19% for predicting no change", "least_change_taken_as_resolved": "7%"}, "dielectric constant κ": {"bar": "missed, with an error in a change of 37% (45% among films), against a bar of 15% and 90% for predicting no change", "least_change_taken_as_resolved": "57%"}, "Tauc gap": {"bar": "missed, with an error in a change of 23%, against a bar of 9% and 39% for predicting no change", "least_change_taken_as_resolved": "26%"}, "mean bond length": {"bar": "missed, with an error in a change of 2.7% among films, against a bar of 2% and 22% for predicting no change", "least_change_taken_as_resolved": "4%"}, "mean coordination number": {"bar": "missed, with an error in a change of 13% (15% among films), against a bar of 10% and 69% for predicting no change", "least_change_taken_as_resolved": "17%"}}}, "caution": "Some of these results are doubtful; see the notes after them.", "atoms_in_the_cell": {"B": 10, "Ca": 5, "N": 20, "O": 40, "Si": 25}, "density_g_per_cm3": 2.364, "youngs_modulus_gpa": 79.683, "mean_coordination": 3.9, "mean_bond_length_angstrom": 1.754, "formation_energy_ev_per_atom": -2.231, "static_dielectric_constant": 6.282, "refractive_index": 1.639, "tauc_gap_ev": 4.698, "bulk_modulus_gpa": 54.869, "shear_modulus_gpa": 31.671, "electronic_dielectric_constant": 2.635, "hse06_gap_between_levels_at_gamma_ev": 5.058, "failures": [], "structure_from_the_learned_potential": {"cubic_cell_side_angstrom": 11.071, "positions_angstrom": {"B": [[4.567, 4.403, 9.065], [4.147, 7.567, 1.429], [5.127, 0.008, 6.308], [7.036, 4.682, 5.032], [1.399, 0.166, 4.701], [5.436, 0.34, 1.823], [0.151, 3.037, 2.673], [3.6, 0.205, 0.334], [4.277, 9.015, 10.276], [10.548, 3.492, 0.235]], "Ca": [[7.99, 3.334, 2.221], [9.932, 4.55, 5.715], [8.095, 3.705, 9.642], [1.706, 5.985, 6.417], [4.328, 9.539, 3.605]], "N": [[1.049, 8.236, 7.076], [4.887, 8.385, 9.033], [4.159, 8.263, 0.345], [3.326, 4.165, 1.54], [8.385, 0.372, 4.152], [4.791, 10.666, 7.555], [3.791, 10.437, 10.216], [3.091, 1.589, 0.371], [9.127, 9.306, 2.753], [0.075, 11.049, 4.025], [5.548, 0.049, 5.086], [5.761, 3.951, 5.315], [4.188, 6.837, 2.565], [1.29, 3.462, 3.428], [3.819, 2.377, 3.51], [9.886, 0.061, 10.318], [2.292, 10.164, 4.98], [6.34, 10.521, 2.402], [2.951, 3.992, 5.634], [0.312, 3.688, 1.359]], "O": [[6.917, 6.986, 10.289], [3.66, 8.496, 6.456], [9.838, 2.002, 5.704], [10.583, 4.119, 10.064], [2.264, 10.208, 7.95], [9.543, 2.572, 0.376], [7.497, 1.668, 10.359], [8.868, 1.073, 8.037], [6.554, 6.321, 7.99], [9.97, 6.731, 2.383], [0.433, 4.473, 7.548], [4.582, 6.094, 6.295], [0.607, 8.398, 3.347], [4.115, 10.839, 1.561], [7.234, 1.672, 6.222], [6.108, 8.317, 6.507], [5.397, 1.739, 1.529], [5.627, 4.289, 2.781], [4.484, 3.442, 10.043], [1.95, 3.579, 9.629], [0.577, 9.126, 9.884], [10.819, 10.517, 7.856], [8.057, 4.887, 0.521], [0.13, 1.97, 8.706], [6.559, 2.104, 3.686], [4.535, 5.724, 9.409], [8.091, 4.194, 4.375], [1.42, 6.048, 2.336], [9.579, 8.451, 0.291], [7.146, 6.019, 5.464], [8.64, 3.632, 7.403], [0.243, 10.095, 1.372], [4.674, 3.956, 7.793], [7.555, 7.271, 1.672], [8.587, 0.591, 1.54], [0.195, 6.099, 4.705], [3.187, 1.533, 8.717], [1.724, 1.465, 5.091], [10.114, 2.357, 3.138], [5.592, 5.551, 0.72]], "Si": [[2.208, 9.227, 6.321], [8.628, 2.14, 6.86], [1.71, 4.484, 2.066], [0.507, 3.569, 8.851], [10.241, 0.654, 8.743], [4.599, 5.299, 1.96], [7.086, 6.145, 0.593], [7.992, 10.625, 2.66], [10.836, 9.729, 2.929], [10.589, 9.7, 11.022], [0.279, 6.791, 3.265], [5.683, 6.865, 9.273], [6.939, 0.979, 4.796], [5.321, 3.128, 3.901], [4.423, 4.43, 6.242], [3.867, 2.441, 1.733], [8.766, 1.128, 0.036], [3.504, 11.055, 8.658], [3.129, 2.544, 9.995], [6.106, 6.677, 6.486], [9.036, 7.91, 1.761], [4.899, 8.922, 7.427], [0.77, 9.34, 8.287], [2.448, 2.831, 4.535], [9.905, 1.143, 4.298]]}}, "structure_relaxed_by_dft": {"cubic_cell_side_angstrom": 11.069, "positions_angstrom": {"B": [[4.547, 4.413, 9.088], [4.135, 7.551, 1.422], [5.157, 0.024, 6.325], [7.033, 4.65, 5.043], [1.391, 0.18, 4.694], [5.424, 0.343, 1.82], [0.146, 3.056, 2.672], [3.579, 0.203, 0.345], [4.279, 9.021, 10.28], [10.533, 3.505, 0.231]], "Ca": [[7.949, 3.294, 2.216], [9.904, 4.562, 5.711], [8.075, 3.71, 9.628], [1.704, 5.982, 6.418], [4.332, 9.53, 3.584]], "N": [[1.104, 8.237, 7.07], [4.878, 8.388, 9.028], [4.172, 8.264, 0.347], [3.319, 4.16, 1.533], [8.385, 0.38, 4.13], [4.825, 10.675, 7.573], [3.797, 10.444, 10.227], [3.06, 1.589, 0.382], [9.126, 9.31, 2.746], [0.07, 11.057, 4.01], [5.558, 0.012, 5.09], [5.756, 3.934, 5.331], [4.181, 6.822, 2.559], [1.292, 3.477, 3.416], [3.797, 2.369, 3.512], [9.896, 0.054, 10.309], [2.294, 10.189, 4.968], [6.329, 10.521, 2.401], [2.948, 3.997, 5.635], [0.298, 3.716, 1.352]], "O": [[6.906, 7.0, 10.308], [3.706, 8.541, 6.406], [9.834, 2.006, 5.699], [10.561, 4.115, 10.043], [2.295, 10.215, 7.954], [9.539, 2.571, 0.38], [7.508, 1.675, 10.33], [8.875, 1.049, 8.018], [6.549, 6.297, 8.019], [9.976, 6.736, 2.378], [0.417, 4.468, 7.534], [4.6, 6.096, 6.29], [0.605, 8.402, 3.359], [4.088, 10.843, 1.582], [7.231, 1.658, 6.213], [6.146, 8.305, 6.53], [5.385, 1.742, 1.514], [5.606, 4.272, 2.791], [4.472, 3.441, 10.063], [1.943, 3.585, 9.62], [0.601, 9.122, 9.88], [10.843, 10.503, 7.843], [8.067, 4.878, 0.524], [0.136, 1.961, 8.699], [6.532, 2.089, 3.69], [4.525, 5.731, 9.441], [8.081, 4.165, 4.363], [1.424, 6.061, 2.332], [9.58, 8.451, 0.283], [7.172, 5.98, 5.502], [8.622, 3.621, 7.403], [0.257, 10.086, 1.367], [4.644, 3.974, 7.81], [7.558, 7.266, 1.683], [8.567, 0.59, 1.522], [0.199, 6.092, 4.702], [3.187, 1.538, 8.721], [1.69, 1.485, 5.094], [10.104, 2.369, 3.133], [5.605, 5.532, 0.733]], "Si": [[2.236, 9.242, 6.298], [8.623, 2.127, 6.854], [1.705, 4.494, 2.053], [0.499, 3.564, 8.841], [10.25, 0.638, 8.73], [4.592, 5.289, 1.961], [7.092, 6.141, 0.601], [7.985, 10.622, 2.647], [10.835, 9.733, 2.925], [10.603, 9.696, 11.012], [0.284, 6.796, 3.263], [5.671, 6.874, 9.29], [6.935, 0.958, 4.786], [5.297, 3.117, 3.918], [4.418, 4.43, 6.251], [3.848, 2.44, 1.735], [8.772, 1.127, 0.021], [3.535, 11.061, 8.665], [3.117, 2.544, 10.002], [6.129, 6.665, 6.508], [9.038, 7.913, 1.757], [4.925, 8.931, 7.422], [0.806, 9.336, 8.281], [2.431, 2.839, 4.539], [9.899, 1.156, 4.284]]}}, "notes_on_the_results": {"known_limit": "Over the 6 cells of amorphous Si₆₄B₂₄Ca₁₂ oxynitride with 33% N, 12 of the 58 B atoms have only two neighbours. The learned potential's fast quench often leaves such atoms, so boron's coordination here, and the properties that depend on it, needn't be a real glass's."}, "run_times": ["melt and quench on the learned potential PET-MAD-S 1.6 (with VASP's single points, to correct its pressure), 6 runs (98 to 103 atoms): 3,402 to 5,025 s each on 4 vCPUs (Intel Xeon).", "r²SCAN+rVV10 relaxation in VASP, 6 runs (98 to 103 atoms): 235 to 586 s each on 16 vCPUs (AMD EPYC, Intel Xeon).", "r²SCAN response to a field in VASP, 4 runs (98 to 101 atoms): 645 to 1,415 s each on 16 vCPUs (AMD EPYC, Intel Xeon).", "r²SCAN response to a field in VASP (again, by damped steps, as the Born charges had missed their sum rule) (100 atoms): 1,107 s on 16 vCPUs (AMD EPYC).", "r²SCAN+rVV10 force constants in VASP, 4 runs (98 to 101 atoms): 342 to 637 s each on 16 vCPUs (AMD EPYC, Intel Xeon).", "r²SCAN+rVV10 elastic constants in VASP, 6 runs (98 to 103 atoms): 366 to 1,082 s each on 16 vCPUs (AMD EPYC, Intel Xeon).", "HSE06 levels in VASP, 4 runs (98 to 101 atoms): 55 to 154 s each on 16 vCPUs (AMD EPYC).", "r²SCAN optical spectrum in VASP, 4 runs (98 to 101 atoms): 288 to 337 s each on 16 vCPUs (AMD EPYC, Intel Xeon)."]}